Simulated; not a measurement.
{"formula": "HfZrCuSi4", "space_group": "Cmcm", "property": "optical response and colour of a metal", "method": {"name": "r²SCAN", "program": "dft", "known_error": "In our tests on 21 metals, its reflectance near 633 nm missed the measured one by 4 percentage points in the median, but by 19 to 28 in copper, TiN and AuAl₂, and in an earlier test by 38 in VN."}, "notes": ["The spectrum is that of independent particles, without local fields or spin–orbit coupling. The free electrons' damping isn't calculated, but taken as 0.1 eV. The transitions between bands are smeared by 0.1 eV, and their lifetimes, which would smooth peaks and dips, are left out.", "A reflectance is a flat surface's at normal incidence, and the colour is that of its mirror reflection in daylight. They and ε are means over polarisations. The film is free-standing and has that mean ε, and the sunlight is AM1.5G. The sphere is far smaller than the wavelength, and a value for a range is a mean over photon energy.", "The lowest plasmon is taken as the first energy at which ε₁ rises through zero with an ε₂ under 2, or under 5 if that zero is sharp. The strongest peak of energy loss can lie far higher. Over 8 eV ε₁ often grazes zero, so the plasmon can be many eV wide, and another zero could have counted. Its energy hasn't been tested against measurement."], "values": {"unscreened_plasma_energy_of_free_electrons_eV": 3.42, "least_unscreened_plasma_energy_over_polarisations_eV": 2.02, "polarisation_of_plasmon_and_onset": "along a", "lowest_plasmon_eV": 18.57, "interband_onset_eV": null, "reflectance_percent": {"450 nm": 52, "550 nm": 53, "633 nm": 53, "650 nm": 53}, "permittivity_at_633_nm": {"ε1": 6.2, "ε2": 24}, "interband_ε2": {"0.5 eV": 35, "0.75 eV": 33, "1 eV": 39, "1.25 eV": 31, "1.5 eV": 27, "2 eV": 23, "3 eV": 18, "5 eV": 14}, "colour_CIELAB": {"L*": 78, "a*": 1, "b*": 1, "C*": 1}, "sunlight_absorbed_by_an_opaque_piece_percent": 44, "daylight_through_a_10_nm_film_percent": 19, "width_of_hyperbolic_range_eV": 0.0, "absorption_of_a_small_sphere_in_water_um2_per_um3": {"400 to 700 nm": 11, "700 to 1350 nm": 4.2}, "mean_interband_ε2_from_800_to_2500_nm": 33}, "structure": {"cell": {"a": 3.676, "b": 32.714, "c": 3.666}, "sites": [["Hf", "4c", 0, 0.0461, 0.25], ["Zr", "4c", 0, 0.3242, 0.25], ["Cu", "4c", 0, 0.75, 0.25], ["Si", "4c", 0, 0.2038, 0.25], ["Si", "4c", 0, 0.476, 0.25], ["Si", "4c", 0, 0.6111, 0.25], ["Si", "4c", 0, 0.8887, 0.25]], "relaxed_in": "r²SCAN", "starting_structure": "a calculated one, made by putting other elements into a structure from the Materials Project or the Crystallography Open Database and relaxing it with the learned potential PET-OMat"}, "ground_state": {"method": "r²SCAN", "program": "dft", "energy_above_hull_meV_per_atom": 7, "magnetic_order": "none"}, "notes_on_the_results": {"notes": ["The free electrons' plasma energy is 3.42 eV (4.1 along a, 2.0 along b and 3.8 along c). The plasmon is given for light polarised along a, where the crystal conducts best. That polarisation's ε₁ first rises through zero at 0.62 eV, but with an ε₂ of 44 that is too damped to count as a plasmon. The lowest zero that is sharp, or has little loss, is the plasmon at 18.57 eV.", "For light polarised along a, the ε₂ of the transitions between bands is already over 1 at 0.3 eV, the lowest energy that is looked at, so no onset is given. A clear window, in which it stays under 1 just above the plasmon, is looked for only where the plasmon lies under 5 eV.", "At 633 nm, depending on the polarisation, it reflects 53% along a, 55% along b and 52% along c, a contrast of 3 points.", "The absorption of a small sphere of it in water has no strong, clear peak between 0.5 and 5 eV, but rises to 39 μm² per μm³ by 5 eV. The sphere's plasmon needs ε₁ near −3.5 and a small ε₂.", "From 3.77 eV to 4.17 eV, ε₁ is negative for one polarisation and positive for another, and that is the widest of several such stretches. But to count as hyperbolic it has to be larger in size than ε₂ in both, and no such range is 0.05 eV wide. Within that stretch it comes nearest at 3.94 eV, where ε is 2.0 + 18i along a, −2.3 + 16i along b and 2.7 + 19i along c."]}, "run_times": {"this_property": ["r²SCAN single point with independent-particle optics (14 atoms, 288 k-points, 144-point k-mesh for the optics, 161 bands, k·p interpolation between the k-points): 2.4 min on 4 vCPUs (AMD EPYC)."]}}